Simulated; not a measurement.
{"formula": "SiOF2", "space_group": "P2_1", "property": "lattice thermal conductivity", "of": {"temperature_K": 600}, "method": {"name": "the phonons' Boltzmann equation with three-phonon, four-phonon and isotope scattering, and wave-like tunnelling between branches, on forces from r²SCAN+rVV10", "program": "The DFT code, phono3py 4.13 and FourPhonon 1.3, with our own scripts for the force constants", "known_error": "In our tests near 300 K, some in PBEsol, crystals that were too anharmonic for this method or had imaginary modes came out at 0.3 to 4 times the measured value."}, "notes": ["The crystal is taken as perfectly ordered, and any mixing of its elements on one kind of site, as in a solid solution, would usually lower the conductivity, and greatly if their masses differ widely.", "An element's sites are numbered in the order in which the structure lists them.", "Wavevectors q are in the reciprocal axes of the conventional cell.", "The remaining notes are on the crystal's structure and ground state.", "The gap of a halide in r²SCAN+rVV10 is typically 25 to 35% too narrow, by our tests."], "caution": "Some of these results are doubtful; see the notes after them.", "values": {"conductivity_W_per_m_K": null}, "structure": {"cell": {"a": 4.903, "b": 8.21, "c": 5.259, "beta": 90.58}, "sites": [["Si", "2a", 0.0199, 0, 0.3174], ["Si", "2a", 0.3159, 0.7466, -0.0069], ["O", "2a", 0.1479, 0.8335, 0.2146], ["O", "2a", 0.1728, 0.5828, 0.8951], ["F", "2a", 0.1541, 0.4654, 0.4404], ["F", "2a", 0.2551, 0.1208, 0.3946], ["F", "2a", 0.3916, 0.2054, 0.9015], ["F", "2a", 0.3491, 0.8681, 0.7645]], "relaxed_in": "r²SCAN+rVV10", "starting_structure": "a calculated one from the Open Quantum Materials Database"}, "ground_state": {"method": "r²SCAN+rVV10", "program": "dft", "energy_above_hull_meV_per_atom": 20, "magnetic_order": "none"}, "notes_on_the_results": {"notes": ["The conductivity isn't settled, since at 600 K the calculated widths of its phonons are on average 38.1% of their frequencies, counting none as over 100%, and we trust this perturbation theory only up to 8%. Without four-phonon scattering, whose calculated rates are unsure once they are so high, the mean width would be 8.6%. The fitted force constants give no imaginary phonon.", "Much of the heat would pass by tunnelling between modes, which this method overestimates in a crystal of weakly bound layers, chains or molecules. The solution itself came to 1.54 W/(m K), as a mean over directions. That and the figures below may be far off, and count as no values. In our tests, crystals that were too anharmonic mostly came out at 0.4 to 0.9 times their measured conductivities, but CuI at 4 times. The force constants were fitted to the forces in 142 randomly displaced supercells, with Born charges found by perturbation theory with r²SCAN.", "By direction, the solution came to 1.32 W/(m K) along a, 1.96 along b and 1.33 along c. The lowest isn't settled, since much of it is tunnelling between modes, which this method overestimates across weakly bound layers or chains. The middle principal value, 1.35, may be too high, since 97% of it is tunnelling between modes, which this method overestimates across weakly bound chains or molecules.", "The heat capacity is 2.71 MJ/(m³ K). In displacements as large as classical thermal motion's, the cubic forces are 21% of the harmonic ones. The strongest bonds set that figure, which says little of a loosely held atom. Over all the modes, most of which carry little heat, the phonons' widths are on average 38.1% of their frequencies, and would be 8.6% without four-phonon scattering. Four-phonon collisions make 54% of the scattering of those that carry the heat.", "Half of the heat is carried by phonons below 604 cm⁻¹, and nine tenths below 794, in a spectrum that reaches 1246 and whose widest gap runs from 1015 to 1121. Half is carried by free paths of over 0.43 nm, in modes that hold 4.0% of the heat capacity. Half is carried by phonons that are faster than 2.9 km/s, and half by those that live longer than 0.14 ps. These medians follow whichever modes still carry the heat, so more scattering can raise them.", "By frequency, in steps of 100 cm⁻¹ from zero, the shares of the heat are 14, 2, 2, 16, 9, 5, 18, 24 and 6%, with 4% above 900. By branch, counted from the lowest at each wavevector, the first 6 carry 4, 4, 4, 1, 1 and 0%, and the other 42 together 87%.", "These are the 8 modes with the largest shares of the heat on this mesh of 405 wavevectors, each with its number of equivalent wavevectors, its frequency, speed and lifetime, and their joint share: branch 1 at q = (1/9, 0, 0), ×2, 12 cm⁻¹, 2.8 km/s, 1.6 ps, 1.2%; branch 2 at q = (0, 0, 1/9), ×2, 14 cm⁻¹, 2.0 km/s, 2.2 ps, 0.8%; branch 3 at q = (0, 1/5, 0), ×2, 28 cm⁻¹, 3.1 km/s, 0.58 ps, 0.6%; branch 3 at q = (0, 0, 1/9), ×2, 23 cm⁻¹, 3.1 km/s, 0.68 ps, 0.6%; branch 3 at q = (1/9, 0, 0), ×2, 23 cm⁻¹, 3.0 km/s, 0.61 ps, 0.6%; branch 2 at q = (0, 1/5, 1/9), ×4, 22 cm⁻¹, 2.1 km/s, 0.64 ps, 0.5%; branch 35 at q = (1/3, 2/5, −4/9), ×4, 735 cm⁻¹, 5.3 km/s, 0.18 ps, 0.5%; branch 2 at q = (1/9, 0, 0), ×2, 15 cm⁻¹, 1.9 km/s, 1.1 ps, 0.4%. The modes nearest Γ also stand for the longer waves that the mesh misses, so their shares, and those of the lowest frequencies, depend on the mesh. The four-phonon rates are sampled at random, so the lifetime and share of a mode that is scattered mostly that way can be far off.", "It would be 22% higher without four-phonon scattering, the same with one isotope of each element, and the same by relaxation times. Tunnelling between modes gives 89% of it, or 1.4 W/(m K), which is left out of the shares of the heat above. In grains of 100 nm, whose walls scatter every phonon, it is 1.54 W/(m K), or 100% as much. That includes 1.4 W/(m K) of tunnelling, which was calculated again with the walls' scattering added to the modes' widths. Of the heat in those grains, tunnelling aside, half is carried below 604 cm⁻¹ and nine tenths below 795, and the lowest three branches carry 12%. Tunnelling isn't calculated again for the mean values without four-phonon scattering and with one isotope of each element, but is held at 1.4 W/(m K).", "By the fitted force constants, the lowest optical mode at Γ is 49 cm⁻¹, with 70% of its kinetic energy on F (30% on F1 and 24% on F4), 15% on O and 15% on Si; and the lowest mode of the waves that double the cell, at q = (0, 1/2, 1/2), is 28 cm⁻¹, with 58% of its kinetic energy on F (22% on F2 and 15% on F3), 24% on Si (13% on Si1 and 11% on Si2) and 18% on O (13% on O2). Under 40 cm⁻¹ the fit can be off by tens of cm⁻¹, and can hide a weak instability. A mode can be low because its atoms are heavy, so these shares needn't show which atom is held most loosely.", "At 600 K its phonons are strongly damped. Heat then also shifts their frequencies, which is left out, and can change the value by a third or more. The widths and the four-phonon share may be too high, and the conductivity too low, since the crystal has stiff bonds, with phonons up to 1246 cm⁻¹, and where such bonds swing, as in a molecular ion, this method can overstate four-phonon scattering.", "A separate calculation of its harmonic spectrum, by frozen waves, found no imaginary mode at its own wavevectors.", "The remaining notes are on the crystal's structure and ground state.", "The crystal lies 20 meV per atom above another structure of this formula, one from our own calculations in space group P2_12_12_1."]}, "run_times": {"this_property": ["Drawing of randomly displaced supercells: 2 s on 4 vCPUs (AMD EPYC).", "r²SCAN+rVV10 single point, 146 runs: from 3 s (48 atoms, 2×2×2 k-mesh) to 24 s (80 atoms, 2×2×2 k-mesh) on 16 vCPUs, summing to 23 min.", "r²SCAN DFPT permittivity and Born charges with their ground state (16 atoms, 48 k-points, further k-points of its own for the field's response): 22 s on 16 vCPUs (Intel Xeon).", "phono3py and FourPhonon, phonon Boltzmann transport with three-phonon scattering and randomly sampled four-phonon processes, after a fit of force constants to given forces (16 atoms, 405 three-phonon q-points): 8.3 min on 16 vCPUs (Intel Xeon).", "Together these used 8.4 vCPU-hours."]}}